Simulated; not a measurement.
{"series": "Decomposition of Ru(C6H6)(L) in the gas", "what_changes": "the ligand L", "about": "These values are gathered from the members' own records, and the series may have further members that aren't given here. A pair of members is compared in the methods that have both. The methods disagree on it if two put it in opposite orders, each by more than any stated margin, and it's otherwise too close to tell if one is within that margin. Signs are counted likewise. A percentage is null where the mean size is within the margin. Agreement between methods doesn't show that they're right.", "quantities": [{"quantity": "log10 of the forward rate per second of the first step of decomposition, or of a ceiling on it, at 300 °C", "methods_and_checks": ["Single points in Gaussian bases in the DFT code, on PBE0-D3(BJ) structures, for the single steps that a search with the learned potential OrbMol-v2 found likeliest. Saddles have transition-state theory's rates, and bonds that break without one a ceiling, from rejoining at every collision. The rates are for 10 Pa of the vapour in 100 Pa of N2, and are forward ones alone, so less is lost where the products rejoin. Surfaces, chains and routes of several steps aren't counted, and can be far faster. Against 5 measured rates of silanes' and aluminium alkyls' eliminations at high pressure, the rates were off by a mean factor of 18.1 in ωB97M-V, 19.8 in PBE0-D3(BJ) and 86.0 in r²SCAN-D4. As free-energy barriers, in ωB97M-V, 8 differences between them of over 0.2 eV (0.68 on average) were 29% off, and 100% had the right sign. So ωB97M-V missed our pass mark (tenfold, with differences under 50% off and 85% right in sign). No transition metal's rate was checked, nor the slowing at low pressure."], "members": [{"member": "Ru(C6H6)(chd)", "note": "In ωB97M-V at 300 °C the fastest is Ru(C6H6)(chd) → Ru(chd) + C6H6, which has only a ceiling. It's for single molecules, with no oligomer counted. Its own record has doubts.", "ωB97M-V": -8.3, "PBE0-D3(BJ)": -8.3, "r²SCAN-D4": -9.1, "ωB97M(2)": -13.4, "CCSD(T)": -11.3}, {"member": "Ru(C6H6)(tmm)", "note": "In ωB97M-V at 300 °C the fastest is Ru(C6H6)(tmm) → Ru(tmm) + C6H6, which has only a ceiling. It's for single molecules, with no oligomer counted. Its own record has doubts.", "ωB97M-V": -6.5, "PBE0-D3(BJ)": -7.0, "r²SCAN-D4": -8.2, "ωB97M(2)": -12.2, "CCSD(T)": -10.0}], "agreement": {"margin": 0.5, "all methods": {"on_each_member's_sign": {"agree": 2, "disagree": 0}, "on_each_pair's_order": {"agree": 1, "disagree": 0}}, "PBE0-D3(BJ) against ωB97M-V": {"on_each_member's_sign": {"agree": 2, "disagree": 0}, "on_each_pair's_order": {"agree": 1, "disagree": 0}, "mean_difference": -0.25, "mean_absolute_difference_as_percent_of_the_mean_size": 3.4, "mean_absolute_difference_in_changes_between_members_as_percent_of_their_mean_size": 27.8}, "r²SCAN-D4 against ωB97M-V": {"on_each_member's_sign": {"agree": 2, "disagree": 0}, "on_each_pair's_order": {"agree": 1, "disagree": 0}, "mean_difference": -1.25, "mean_absolute_difference_as_percent_of_the_mean_size": 16.9, "mean_absolute_difference_in_changes_between_members_as_percent_of_their_mean_size": 50.0}, "ωB97M(2) against ωB97M-V": {"on_each_member's_sign": {"agree": 2, "disagree": 0}, "on_each_pair's_order": {"agree": 1, "disagree": 0}, "mean_difference": -5.4, "mean_absolute_difference_as_percent_of_the_mean_size": 73.0, "mean_absolute_difference_in_changes_between_members_as_percent_of_their_mean_size": 33.3}, "CCSD(T) against ωB97M-V": {"on_each_member's_sign": {"agree": 2, "disagree": 0}, "on_each_pair's_order": {"agree": 1, "disagree": 0}, "mean_difference": -3.25, "mean_absolute_difference_as_percent_of_the_mean_size": 43.9, "mean_absolute_difference_in_changes_between_members_as_percent_of_their_mean_size": 27.8}}}]}